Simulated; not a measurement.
{"formula": "LiTlZrSe3", "space_group": "P2_1/m", "property": "band gap", "method": {"name": "HSE06, without phonons or spin–orbit coupling, but for the values that name the coupling", "program": "dft", "known_error": "In our tests on 150 semiconductors to which it gave 1 to 4 eV, HSE06 missed the measured gap by 0.3 eV on average, and was up to about 1 eV too narrow in ionic ones."}, "notes": ["The change that spin–orbit coupling makes to the gap is from HSE06 made self-consistent with it.", "In our tests on 16 gaps under 4 eV, HSE06 with the coupling was 0.2 eV narrower than measured on average, and it can be 1 eV narrower in an ionic crystal.", "Coordinates of k are in the reciprocal axes of the conventional cell."], "values": {"band_gap_eV": 1.37, "gap_type": "indirect", "valence_top_at": "zone-boundary point k = (0.5, 0, −0.5)", "conduction_bottom_at": "Γ", "least_direct_gap_eV": 1.4, "least_direct_gap_at": "zone-boundary point k = (0.5, 0, −0.5)", "band_gap_with_spin_orbit_eV": 1.32, "gap_type_with_spin_orbit": "indirect, but nearly direct", "least_direct_gap_with_spin_orbit_eV": 1.35}, "structure": {"cell": {"a": 8.693, "b": 3.936, "c": 9.276, "beta": 107.16}, "sites": [["Li", "2e", 0.0735, 0.25, 0.1027], ["Tl", "2e", 0.2131, 0.25, 0.7601], ["Zr", "2e", 0.6793, 0.25, 0.6551], ["Se", "2e", 0.1233, 0.25, 0.3814], ["Se", "2e", 0.5398, 0.25, 0.3452], ["Se", "2e", 0.7759, 0.25, 0.9491]], "relaxed_in": "r²SCAN+rVV10", "starting_structure": "a calculated one from the Alexandria database"}, "ground_state": {"method": "r²SCAN+rVV10", "program": "dft", "energy_above_hull_meV_per_atom": 40, "band_gap_eV": 1.02, "band_gap_with_spin_orbit_eV": 0.98, "magnetic_order": "none"}, "run_times": {"this_property": ["HSE06 single point with band energies, 2 runs (12 atoms): 21 s (18 k-points, bands at 2 k-points) and 44 s (48 k-points, bands at 6 k-points) on 16 vCPUs (Intel Xeon).", "HSE06+SOC single point with band energies (12 atoms, 18 k-points, bands at 2 k-points): 75 s on 32 vCPUs (Intel Xeon).", "Together these used 57 vCPU-minutes."]}}